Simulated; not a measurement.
{"material": "amorphous Dy₂Sr₂O₅ on GaN", "family": "amorphous insulators on GaN and silicon carbide", "design": {"channel": "GaN", "host": "Dy", "guest": "Sr", "share": 0.5, "nitrogen": 0}, "what": "one cell of amorphous Dy₂Sr₂O₅", "formula": "Dy22Sr22O55", "method": "Quenched from the melt with the learned potential PET-MAD, which also gave the vibrations, and relaxed with its cell in r²SCAN (our DFT code). The gap with vibrations is from one snapshot, so its difference from the gap at rest is noisy. A gap is at Γ. It passes over one filled level for every 20 anions, and up to as many empty ones that are spread over fewer than ten atoms. The optical permittivity is from r²SCAN in VASP.", "check_against_measurements": {"summary": "Barriers for holes were compared with 18 photoemission values from three groups, mostly of simple oxides on GaN. A change of insulator within one group's values was 0.63 eV off, against 1.03 eV for predicting no change, but among the metal oxides alone it was hardly better than predicting no change. Barriers for electrons failed the same check (1.6 eV off, no better than no change), and oxynitrides, the interface's own dipole and the other properties are unchecked.", "properties": {"barrier for holes": {"bar": "missed, with an error in a change of 0.63 eV, where 0.5 was allowed and predicting no change gives 1.03", "least_change_taken_as_resolved": "0.65 eV"}}, "failed": {"barrier for electrons": "an error in a change of 1.63 eV, against a bar of 0.50 and 1.60 for predicting no change"}}, "known_limit": "Against 12 measured cases on GaN and SiC, ten of this method's conduction edges were within about 0.8 eV, as often high as low. MgO's was about 3 eV too low, and that of an oxide of Al and Ti 1.5 eV too high. So a change in the barrier for electrons between insulators was no better than predicting none. Where our DFT code holds a lanthanide's 4f shell in the core, it uses pslibrary's PAW files with an added f projector. That projector was set by agreement with VASP, so a repeat in VASP isn't wholly independent.", "caveats": ["The learned potential treated Dy as Y. DFT has Dy with its 4f shell in the core, so the edges leave out any 4f levels.", "By our own rule, a cell is partly crystallised if its cations' strongest Bragg peak is over half a perfect crystal's. Glassy ones have 0.15 to 0.4 of it, and some lie between.", "The hybrid's gaps of these glasses can miss those of real films by about 2 eV either way. Silica's is 9.9 eV against a measured 8.9 (Afanas'ev and Stesmans, 2000), and MgO's barriers on GaN are 2.3 eV for holes and 0.1 for electrons, against a measured 1.2 and 2.8 (Supardan and colleagues, 2019)."], "quench_ps": 13.8, "partly_crystallised": false, "density_g_cm3": 5.782, "optical_permittivity_zz": 3.386, "gap_ev": {"r2scan": 2.896, "hse06": 3.86, "dielectric_dependent_pbe0": 4.969, "dielectric_dependent_pbe0_with_vibrations": 4.731}, "cations": {"Dy": {"anions_around": 5.318, "median_bond_angstrom": 2.242}, "Sr": {"anions_around": 5.273, "median_bond_angstrom": 2.521}}, "largest_force_left_ev_angstrom": 0.027, "structure_from_learned_potential": {"lattice_angstrom": [[12.262, 0.0, 0.0], [0.0, 12.262, 0.0], [0.0, 0.0, 12.262]], "sites_fractional": [["Sr", 0.1384, 0.1222, 0.8521], ["Sr", 0.0619, 0.513, 0.8788], ["O", 0.9467, 0.132, 0.9782], ["Dy", 0.9169, 0.4506, 0.1394], ["Dy", 0.397, 0.2472, 0.3211], ["O", 0.5861, 0.8665, 0.9428], ["Sr", 0.1778, 0.4372, 0.366], ["Dy", 0.7058, 0.9767, 0.0241], ["O", 0.4791, 0.8391, 0.2569], ["O", 0.7645, 0.6921, 0.7515], ["Sr", 0.7271, 0.5218, 0.8531], ["O", 0.7861, 0.692, 0.447], ["Sr", 0.8621, 0.0499, 0.7993], ["Dy", 0.7405, 0.2745, 0.273], ["O", 0.7442, 0.1342, 0.1397], ["O", 0.694, 0.4711, 0.663], ["O", 0.0923, 0.0364, 0.1567], ["Sr", 0.2678, 0.0963, 0.118], ["O", 0.4795, 0.1999, 0.8931], ["O", 0.8862, 0.4397, 0.9625], ["Dy", 0.1652, 0.8459, 0.545], ["Dy", 0.9398, 0.127, 0.1722], ["Sr", 0.4013, 0.6145, 0.5941], ["O", 0.0263, 0.5526, 0.4217], ["O", 0.0378, 0.954, 0.798], ["O", 0.2557, 0.2923, 0.2371], ["O", 0.8307, 0.8864, 0.9298], ["O", 0.6584, 0.3432, 0.9395], ["Dy", 0.5828, 0.206, 0.0465], ["O", 0.5591, 0.7425, 0.6533], ["Sr", 0.9366, 0.7817, 0.7796], ["O", 0.2606, 0.2205, 0.7288], ["Dy", 0.3484, 0.9156, 0.359], ["O", 0.6776, 0.9727, 0.4205], ["Dy", 0.2413, 0.4062, 0.1043], ["Dy", 0.941, 0.6867, 0.3525], ["Sr", 0.0342, 0.9288, 0.0023], ["Sr", 0.6477, 0.7929, 0.3447], ["O", 0.9224, 0.2929, 0.2237], ["Dy", 0.078, 0.9268, 0.2984], ["O", 0.7005, 0.8417, 0.1516], ["O", 0.0747, 0.7364, 0.9347], ["Sr", 0.4085, 0.5741, 0.859], ["Dy", 0.0747, 0.5808, 0.5899], ["Dy", 0.6578, 0.8355, 0.7808], ["Dy", 0.4153, 0.859, 0.6445], ["O", 0.2375, 0.4531, 0.8108], ["O", 0.759, 0.9457, 0.6657], ["O", 0.5654, 0.6266, 0.2127], ["O", 0.7288, 0.3588, 0.4261], ["O", 0.6069, 0.199, 0.6197], ["O", 0.1931, 0.9846, 0.4368], ["O", 0.2309, 0.5125, 0.5434], ["O", 0.6974, 0.1199, 0.9106], ["O", 0.995, 0.7907, 0.2007], ["O", 0.9271, 0.0314, 0.3192], ["Sr", 0.8589, 0.9476, 0.4807], ["Dy", 0.2854, 0.3786, 0.6468], ["O", 0.2729, 0.5397, 0.2297], ["O", 0.8611, 0.5989, 0.2181], ["Sr", 0.5736, 0.0299, 0.2593], ["O", 0.2383, 0.9681, 0.9402], ["O", 0.2284, 0.247, 0.9924], ["O", 0.0873, 0.4949, 0.0846], ["Sr", 0.7008, 0.5345, 0.3286], ["Sr", 0.1551, 0.6876, 0.1357], ["Sr", 0.4007, 0.6541, 0.3194], ["O", 0.3261, 0.7755, 0.4954], ["Sr", 0.4401, 0.9999, 0.8997], ["Sr", 0.2962, 0.1057, 0.5659], ["O", 0.5796, 0.6219, 0.9666], ["O", 0.5524, 0.2573, 0.2263], ["O", 0.3446, 0.7434, 0.7743], ["O", 0.978, 0.4868, 0.6924], ["O", 0.3814, 0.0798, 0.2903], ["O", 0.7348, 0.4098, 0.1721], ["O", 0.5514, 0.5801, 0.4698], ["Dy", 0.6885, 0.6348, 0.5934], ["Dy", 0.5553, 0.7585, 0.0895], ["O", 0.0134, 0.8239, 0.4478], ["O", 0.3541, 0.2971, 0.4871], ["Sr", 0.8443, 0.3648, 0.6081], ["O", 0.2301, 0.8247, 0.2596], ["Dy", 0.1948, 0.8347, 0.8173], ["O", 0.4392, 0.4382, 0.7015], ["Dy", 0.6271, 0.2364, 0.7899], ["Dy", 0.8307, 0.2688, 0.9461], ["Sr", 0.8534, 0.7367, 0.0801], ["Dy", 0.6093, 0.0291, 0.5775], ["O", 0.1005, 0.7355, 0.6748], ["O", 0.3882, 0.4311, 0.0044], ["O", 0.5316, 0.9628, 0.7294], ["O", 0.8174, 0.2524, 0.7722], ["Dy", 0.3399, 0.3098, 0.8776], ["O", 0.4461, 0.9838, 0.5122], ["O", 0.5283, 0.0445, 0.071], ["Sr", 0.5645, 0.472, 0.0897], ["Sr", 0.5614, 0.3767, 0.5422], ["O", 0.2537, 0.9377, 0.6742]]}, "structure_after_r2scan": {"lattice_angstrom": [[12.339, 0.063, -0.001], [0.063, 12.327, -0.102], [-0.001, -0.102, 12.052]], "sites_fractional": [["Sr", 0.1399, 0.1192, 0.8512], ["Sr", 0.059, 0.514, 0.8758], ["O", 0.9495, 0.1367, 0.9776], ["Dy", 0.9161, 0.4522, 0.1398], ["Dy", 0.3962, 0.2486, 0.3213], ["O", 0.5896, 0.8668, 0.9445], ["Sr", 0.1783, 0.4395, 0.3591], ["Dy", 0.7062, 0.9766, 0.029], ["O", 0.4773, 0.8405, 0.2525], ["O", 0.7649, 0.6905, 0.7535], ["Sr", 0.7213, 0.5233, 0.8584], ["O", 0.784, 0.688, 0.4485], ["Sr", 0.8636, 0.0494, 0.8036], ["Dy", 0.743, 0.2759, 0.2753], ["O", 0.7477, 0.1341, 0.1424], ["O", 0.6917, 0.4696, 0.6676], ["O", 0.0915, 0.0374, 0.1571], ["Sr", 0.2638, 0.0988, 0.1196], ["O", 0.4838, 0.1961, 0.8935], ["O", 0.8843, 0.4429, 0.9609], ["Dy", 0.1669, 0.8437, 0.5407], ["Dy", 0.9394, 0.1295, 0.1722], ["Sr", 0.4006, 0.6131, 0.5945], ["O", 0.0321, 0.5633, 0.4084], ["O", 0.0382, 0.9519, 0.797], ["O", 0.2579, 0.2942, 0.2329], ["O", 0.8335, 0.889, 0.9325], ["O", 0.6592, 0.3429, 0.939], ["Dy", 0.5877, 0.2069, 0.0498], ["O", 0.5607, 0.7438, 0.6497], ["Sr", 0.9359, 0.7842, 0.7747], ["O", 0.258, 0.2205, 0.7268], ["Dy", 0.3467, 0.9161, 0.3558], ["O", 0.68, 0.9711, 0.4223], ["Dy", 0.2415, 0.4046, 0.0972], ["Dy", 0.9358, 0.693, 0.35], ["Sr", 0.0345, 0.9269, 0.0028], ["Sr", 0.6419, 0.7928, 0.3523], ["O", 0.9225, 0.2949, 0.2219], ["Dy", 0.0762, 0.929, 0.299], ["O", 0.7005, 0.8408, 0.1554], ["O", 0.0754, 0.7352, 0.9324], ["Sr", 0.4019, 0.5707, 0.8627], ["Dy", 0.0751, 0.5837, 0.5818], ["Dy", 0.6584, 0.836, 0.7792], ["Dy", 0.4152, 0.8577, 0.6434], ["O", 0.2365, 0.4509, 0.8188], ["O", 0.7572, 0.9457, 0.6687], ["O", 0.5669, 0.6296, 0.2157], ["O", 0.7332, 0.3636, 0.4302], ["O", 0.6086, 0.196, 0.6166], ["O", 0.1921, 0.985, 0.4367], ["O", 0.23, 0.5144, 0.5406], ["O", 0.701, 0.1197, 0.9142], ["O", 0.9916, 0.7953, 0.1988], ["O", 0.9311, 0.0402, 0.3246], ["Sr", 0.8605, 0.9559, 0.4828], ["Dy", 0.2779, 0.3804, 0.6476], ["O", 0.2764, 0.539, 0.2233], ["O", 0.8583, 0.6021, 0.2138], ["Sr", 0.5721, 0.0335, 0.2661], ["O", 0.2387, 0.9663, 0.9406], ["O", 0.233, 0.2441, 0.9895], ["O", 0.0854, 0.493, 0.0856], ["Sr", 0.7014, 0.5354, 0.329], ["Sr", 0.1499, 0.6841, 0.1365], ["Sr", 0.3984, 0.6554, 0.3165], ["O", 0.3289, 0.7747, 0.4917], ["Sr", 0.4411, 0.9992, 0.9046], ["Sr", 0.298, 0.1046, 0.5636], ["O", 0.5726, 0.6212, 0.9679], ["O", 0.5567, 0.2537, 0.2356], ["O", 0.3444, 0.7409, 0.7712], ["O", 0.9896, 0.4784, 0.6808], ["O", 0.3779, 0.082, 0.2927], ["O", 0.7344, 0.4076, 0.171], ["O", 0.5516, 0.5743, 0.4724], ["Dy", 0.687, 0.6308, 0.5947], ["Dy", 0.5561, 0.7612, 0.0922], ["O", 0.0101, 0.8286, 0.4479], ["O", 0.3506, 0.2956, 0.4889], ["Sr", 0.843, 0.3637, 0.6104], ["O", 0.2268, 0.8225, 0.261], ["Dy", 0.1948, 0.8327, 0.8156], ["O", 0.4319, 0.4368, 0.7013], ["Dy", 0.6305, 0.2315, 0.792], ["Dy", 0.8316, 0.2718, 0.9476], ["Sr", 0.8521, 0.7378, 0.0759], ["Dy", 0.6082, 0.026, 0.5801], ["O", 0.1016, 0.7356, 0.6721], ["O", 0.3922, 0.4246, 0.005], ["O", 0.5297, 0.9615, 0.7309], ["O", 0.8183, 0.2493, 0.7725], ["Dy", 0.3444, 0.3045, 0.8742], ["O", 0.4482, 0.9794, 0.5088], ["O", 0.5338, 0.0468, 0.0745], ["Sr", 0.5626, 0.4734, 0.0913], ["Sr", 0.5612, 0.3751, 0.5449], ["O", 0.2534, 0.9353, 0.6726]]}, "run_times": ["r²SCAN and HSE06 on the channel's crystal in our DFT code (4 atoms): 11 s on 16 vCPUs (Intel Xeon).", "melt, quench and vibrations of the glass with PET-MAD, 6 runs (99 atoms): 1,717 to 1,892 s each on 4 vCPUs (AMD EPYC).", "r²SCAN relaxation of the glass in our DFT code, 6 runs (99 atoms): 137 to 1,111 s each on 16 vCPUs (AMD EPYC, Intel Xeon).", "levels of the glass in our DFT code, once with HSE06 and twice with dielectric-dependent PBE0, 6 runs (99 atoms): 268 to 713 s each on 16 vCPUs (AMD EPYC, Intel Xeon).", "melt and quench of the insulator on the channel with PET-MAD, 10 runs (276 atoms): 581 to 1,395 s each on 16 vCPUs (AMD EPYC, Intel Xeon).", "r²SCAN relaxation of the stack in our DFT code, 10 runs (366 atoms): 501 to 1,278 s each on 16 vCPUs (AMD EPYC, Intel Xeon)."]}